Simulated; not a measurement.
{"material": "Ba₀.₅Sr₀.₅TiO₃/KNb₀.₂₅Sb₀.₇₅O₃ on PrScO₃(001)", "family": "junctions of perovskite oxides", "design": {"substrate": "PrScO3", "face": "001", "first": "Ba0.5Sr0.5TiO3", "second": "KNb0.25Sb0.75O3"}, "junction": "Ba₀.₅Sr₀.₅TiO₃/KNb₀.₂₅Sb₀.₇₅O₃ on PrScO₃(001)", "structure": "perovskite", "substrate": "PrScO₃", "face": "(001)", "method": {"program": "dft", "version": "0.2.0 for most permittivities and relaxations of superlattices", "settings": "PAW at 520 eV. Each layer is relaxed in r²SCAN as a strained bulk crystal. Its band edges are those of a dielectric-dependent hybrid, which is PBE0 with its share of exact exchange set once to the inverse of the layer's electronic permittivity in r²SCAN. r²SCAN adds the shifts from a finer k-mesh and from spin–orbit coupling. The potentials at the atoms of an r²SCAN superlattice line up the two layers, whose middles are held while the interfaces relax, and the barriers are the mean of its two interfaces'."}, "check_against_measurements": {"summary": "The barrier for holes was compared with five measured junctions (Schafranek et al., 2011; Treske et al., 2015; Baniecki et al., 2017; Kim et al., 2019; Hoffmann et al., 2026), which are too few for a verdict. Two of the five are photoemission values that their authors think 0.3 and 0.4 eV too small, and two more junctions were left out since laboratories disagree. Its mean error was 0.58 eV in a value, more than the measured values' mean size of 0.34 eV, and 0.43 eV in a change between two junctions, which beats predicting no change (0.73 eV) only through one of the five. Two barriers calculated as 1.1 eV were measured as 0.16 and 0.30 eV, and one calculated as −0.54 eV as 0.15 eV. HSE06, which hadn't been chosen beforehand, did better on the same five, with 0.37 eV in a value and 0.16 eV in a change. The barrier for electrons did worse than predicting no change, with a mean error of 1.2 eV on six junctions, whose values were derived from valence offsets and gaps, or from tunnelling fits that their authors call underestimates (Kim et al., 2017 and 2019; Cho et al., 2021). Alloys and the gaps are unchecked.", "properties": {"barrier for holes": {"bar": "missed, with too few cases, an error in a change of 0.43 eV, against a bar of 0.35 and 0.73 for predicting no change, and an error in a value of 0.58 eV, against a bar of 0.17", "least_change_taken_as_resolved": "0.75 eV"}}, "failed": {"barrier for electrons": "an error in a change of 0.83 eV, against a bar of 0.13 and 0.27 for predicting no change"}}, "warnings": "An alloy is one small ordered cell, the interfaces are undoped, and the atoms don't vibrate. Whether a layer could be grown, or would relax its strain, separate or take another structure, is untested. Each bulk layer keeps a centre of inversion, so a ferroelectric is calculated unpolarised. The superlattice's free planes can polarise. In five junctions with a titanate, barring their moves in the plane changed the r²SCAN line-up by up to 0.05 eV. Relaxed in the DFT code's r²SCAN, eleven alloys' lattice constants lay from 0.1% below to 0.8% above the interpolated ones, so an alloy's strains can be out by that much. Two B cations in equal amounts are in rock-salt order, whose gap may be far from a random alloy's. The layers share an AO plane at one interface and a BO₂ plane at the other, and the barriers are the mean of the two. Those planes leave no charge even where the cations' valences differ, so any electron gas is left out.", "definitions": "The barrier for electrons is the second layer's conduction edge less the first's, and that for holes is the first's valence edge less the second's. Of the four methods, the last is the result, and the only one that the check against measurements speaks of. The substrate only sets the lattice in the plane. Strain is positive under tension, against a lattice that in an alloy is interpolated linearly between calculated ones.", "barriers_from_the_first_layer_into_the_second_eV": {"r²SCAN": {"electrons": -0.845, "holes": 0.072}, "HSE06": {"electrons": -1.101, "holes": 0.223}, "dielectric-dependent hybrid": {"electrons": -0.929, "holes": 0.508}, "that hybrid with spin–orbit coupling": {"electrons": -0.919, "holes": 0.512}}, "calculated_alignment": "staggered (type II)", "layers": [{"material": "Ba₀.₅Sr₀.₅TiO₃", "is_an_ordered_model_of_an_alloy": true, "strains_along_the_cell_vectors_in_the_plane_percent": [2.18, 2.18], "principal_strains_in_the_plane_percent": [2.18, 2.18], "strain_along_the_growth_percent": -1.38, "mean_bonds_A": {"Ti–O": 1.995}, "mean_B_O_B_angles_degrees": {"in the plane": 178.2, "across the plane": 179.9}, "electronic_permittivity_r2scan": 5.89, "share_of_exact_exchange": 0.17, "orbitals_of_the_edges_r2scan": {"valence": {"O 2p": 0.999}, "conduction": {"Ti 3d": 0.999}}, "gap_eV": {"r²SCAN": 2.082, "HSE06": 3.149, "dielectric-dependent hybrid": 3.168, "that hybrid with spin–orbit coupling": 3.161}, "structure_before_relaxing_A": {"symbols": ["O", "O", "O", "O", "O", "O", "O", "O", "O", "O", "O", "O", "Ti", "Ti", "Ti", "Ti", "Ba", "Sr", "Ba", "Sr"], "cell": [[5.708, 0.0, 0.0], [0.0, 5.708, 0.0], [0.0, 0.0, 7.798252]], "positions": [[1.2843, 1.5697, -0.194951], [4.1383, 1.2843, 0.194951], [1.5697, 4.4237, -0.194951], [4.4237, 4.1383, 0.194951], [0.285407, 0.0, 1.949563], [2.568593, 2.854, 1.949563], [1.2843, 1.5697, 4.094077], [4.1383, 1.2843, 3.704175], [1.5697, 4.4237, 4.094077], [4.4237, 4.1383, 3.704175], [-0.285407, 0.0, 5.848689], [3.139407, 2.854, 5.848689], [0.0, 0.0, 0.0], [2.854, 2.854, 0.0], [0.0, 0.0, 3.899126], [2.854, 2.854, 3.899126], [2.854, 0.0, 1.949563], [0.0, 2.854, 1.949563], [2.854, 0.0, 5.848689], [0.0, 2.854, 5.848689]]}, "structure_after_relaxing_A": {"symbols": ["O", "O", "O", "O", "O", "O", "O", "O", "O", "O", "O", "O", "Ti", "Ti", "Ti", "Ti", "Ba", "Sr", "Ba", "Sr"], "cell": [[5.708, 0.0, 0.0], [0.0, 5.708, 0.0], [0.0, 0.0, 7.790608]], "positions": [[1.404314, 1.449688, 7.789286], [4.304088, 1.450051, 0.001741], [1.403912, 4.257949, 7.788867], [4.303686, 4.258312, 0.001321], [0.002146, 3.8e-05, 1.947652], [2.851418, 2.854256, 1.947652], [1.404314, 1.449688, 3.896625], [4.304088, 1.450051, 3.893563], [1.403912, 4.257949, 3.897045], [4.303686, 4.258312, 3.893983], [5.705854, -3.8e-05, 5.842956], [2.856582, 2.853744, 5.842956], [0.0, 0.0, 0.0], [2.854, 2.854, 0.0], [0.0, 0.0, 3.895304], [2.854, 2.854, 3.895304], [2.854005, -8e-06, 1.947652], [0.000681, 2.854436, 1.947652], [2.853995, 8e-06, 5.842956], [-0.000681, 2.853564, 5.842956]]}}, {"material": "KNb₀.₂₅Sb₀.₇₅O₃", "is_an_ordered_model_of_an_alloy": true, "strains_along_the_cell_vectors_in_the_plane_percent": [1.6, 1.6], "principal_strains_in_the_plane_percent": [1.6, 1.6], "strain_along_the_growth_percent": -0.66, "mean_bonds_A": {"Nb–O": 2.004, "Sb–O": 2.003}, "mean_B_O_B_angles_degrees": {"in the plane": 180.0, "across the plane": 180.0}, "electronic_permittivity_r2scan": 4.48, "share_of_exact_exchange": 0.223, "orbitals_of_the_edges_r2scan": {"valence": {"O 2p": 1.0}, "conduction": {"O 2s": 0.18, "O 2p": 0.283, "Nb 5s": 0.025, "Nb 4d": 0.008, "Sb 5s": 0.483, "K 4s": 0.013}}, "gap_eV": {"r²SCAN": 1.309, "HSE06": 2.27, "dielectric-dependent hybrid": 2.746, "that hybrid with spin–orbit coupling": 2.754}, "structure_before_relaxing_A": {"symbols": ["O", "O", "O", "O", "O", "O", "O", "O", "O", "O", "O", "O", "Nb", "Sb", "Sb", "Sb", "K", "K", "K", "K"], "cell": [[5.708, 0.0, 0.0], [0.0, 5.708, 0.0], [0.0, 0.0, 7.869598]], "positions": [[1.2843, 1.5697, -0.196741], [4.1383, 1.2843, 0.196741], [1.5697, 4.4237, -0.196741], [4.4237, 4.1383, 0.196741], [0.285398, 0.0, 1.9674], [2.568602, 2.854, 1.9674], [1.2843, 1.5697, 4.13154], [4.1383, 1.2843, 3.738058], [1.5697, 4.4237, 4.13154], [4.4237, 4.1383, 3.738058], [-0.285398, 0.0, 5.902199], [3.139398, 2.854, 5.902199], [0.0, 0.0, 0.0], [2.854, 2.854, 0.0], [0.0, 0.0, 3.934799], [2.854, 2.854, 3.934799], [2.854, 0.0, 1.9674], [0.0, 2.854, 1.9674], [2.854, 0.0, 5.902199], [0.0, 2.854, 5.902199]]}, "structure_after_relaxing_A": {"symbols": ["O", "O", "O", "O", "O", "O", "O", "O", "O", "O", "O", "O", "Nb", "Sb", "Sb", "Sb", "K", "K", "K", "K"], "cell": [[5.708, 0.0, 0.0], [0.0, 5.708, 0.0], [-1.2e-05, 2e-05, 7.892464]], "positions": [[1.426792, 1.42674, 7.892175], [4.281288, 1.426805, 0.000109], [1.4267, 4.281214, 7.892355], [4.281196, 4.281279, 0.000289], [0.000281, 0.000107, 1.977202], [2.853513, 2.853823, 1.977258], [1.427934, 1.427708, 3.946654], [4.280231, 1.427943, 3.946066], [1.427757, 4.280077, 3.946398], [4.280054, 4.280312, 3.94581], [5.707707, -8.8e-05, 5.915262], [2.854474, 2.854196, 5.915206], [0.0, 0.0, -0.0], [2.854, 2.854, -0.0], [-6e-06, 1e-05, 3.946232], [2.853994, 2.85401, 3.946232], [2.853952, 4.3e-05, 1.980912], [-4.3e-05, 2.854062, 1.980927], [2.854036, -2.4e-05, 5.911553], [3.1e-05, 2.853958, 5.911537]]}}], "superlattice": {"thicknesses_A": {"Ba₀.₅Sr₀.₅TiO₃": 21.4, "KNb₀.₂₅Sb₀.₇₅O₃": 25.7}, "atoms_held": [1, 3, 6, 8, 11, 14, 17, 20, 23, 26, 29, 31, 34, 36, 39, 42, 45, 48, 51, 53, 56, 59, 63, 66, 70, 73, 76, 79, 82, 85, 89, 92, 95, 98, 102, 105, 108, 111, 115, 118], "structure_before_relaxing_A": {"symbols": ["O", "O", "O", "O", "O", "O", "O", "O", "O", "O", "O", "O", "O", "O", "O", "O", "O", "O", "O", "O", "O", "O", "O", "O", "O", "O", "O", "O", "O", "O", "O", "O", "O", "Ti", "Ti", "Ti", "Ti", "Ti", "Ti", "Ti", "Ti", "Ti", "Ti", "Ti", "Ba", "Ba", "Ba", "Sr", "Sr", "Sr", "Ba", "Ba", "Sr", "Sr", "Sr", "O", "O", "O", "O", "O", "O", "O", "O", "O", "O", "O", "O", "O", "O", "O", "O", "O", "O", "O", "O", "O", "O", "O", "O", "O", "O", "O", "O", "O", "O", "O", "O", "O", "O", "O", "O", "O", "O", "O", "Nb", "Nb", "Nb", "Sb", "Sb", "Sb", "Sb", "Sb", "Sb", "Sb", "Sb", "Sb", "Sb", "K", "K", "K", "K", "K", "K", "K", "K", "K", "K", "K", "K", "K"], "cell": [[5.708, 0.0, 0.0], [0.0, 5.708, 0.0], [-3.9e-05, 6.5e-05, 47.07468]], "positions": [[1.404275, 1.449753, 47.073358], [1.404314, 1.449688, 7.789286], [1.404314, 1.449688, 15.579894], [4.304088, 1.450051, 7.792349], [4.304088, 1.450051, 15.582957], [1.403873, 4.258014, 47.072939], [1.403912, 4.257949, 7.788867], [1.403912, 4.257949, 15.579475], [4.303686, 4.258312, 7.791929], [4.303686, 4.258312, 15.582537], [0.002146, 3.8e-05, 1.947652], [0.002146, 3.8e-05, 9.73826], [0.002146, 3.8e-05, 17.528868], [2.851418, 2.854256, 1.947652], [2.851418, 2.854256, 9.73826], [2.851418, 2.854256, 17.528868], [1.404314, 1.449688, 3.896625], [1.404314, 1.449688, 11.687233], [1.404314, 1.449688, 19.477841], [4.304088, 1.450051, 3.893563], [4.304088, 1.450051, 11.684171], [4.304088, 1.450051, 19.474779], [1.403912, 4.257949, 3.897045], [1.403912, 4.257949, 11.687653], [1.403912, 4.257949, 19.478261], [4.303686, 4.258312, 3.893983], [4.303686, 4.258312, 11.684591], [4.303686, 4.258312, 19.475199], [5.705854, 5.707962, 5.842956], [5.705854, 5.707962, 13.633564], [2.856582, 2.853744, 5.842956], [2.856582, 2.853744, 13.633564], [2.856582, 2.853744, 21.424172], [0.0, 0.0, 0.0], [0.0, 5.708, 7.790608], [0.0, 5.708, 15.581216], [2.854, 2.854, 7.790608], [2.854, 2.854, 15.581216], [0.0, 5.708, 3.895304], [0.0, 5.708, 11.685912], [0.0, 5.708, 19.47652], [2.854, 2.854, 3.895304], [2.854, 2.854, 11.685912], [2.854, 2.854, 19.47652], [2.854005, 5.707992, 1.947652], [2.854005, 5.707992, 9.73826], [2.854005, 5.707992, 17.528868], [0.000681, 2.854436, 1.947652], [0.000681, 2.854436, 9.73826], [0.000681, 2.854436, 17.528868], [2.853995, 8e-06, 5.842956], [2.853995, 5.708008, 13.633564], [5.707319, 2.853564, 5.842956], [5.707319, 2.853564, 13.633564], [5.707319, 2.853564, 21.424172], [1.426801, 1.426725, 23.396999], [1.426789, 1.426745, 31.289463], [1.426777, 1.426765, 39.181927], [4.281285, 1.42681, 23.397397], [4.281273, 1.42683, 31.289861], [4.281261, 1.42685, 39.182325], [4.281288, 1.426805, 0.000109], [1.426709, 4.281199, 23.397179], [1.426697, 4.281219, 31.289643], [1.426685, 4.281239, 39.182107], [4.281193, 4.281284, 23.397577], [4.281181, 4.281304, 31.290041], [4.281169, 4.281324, 39.182505], [4.281196, 4.281279, 0.000289], [0.000278, 0.000112, 25.37449], [0.000266, 0.000132, 33.266954], [0.000254, 0.000152, 41.159418], [2.85351, 2.853828, 25.374546], [2.853498, 2.853848, 33.26701], [2.853486, 2.853868, 41.159474], [1.427931, 1.427713, 27.343942], [1.427919, 1.427733, 35.236406], [1.427907, 1.427753, 43.12887], [4.280228, 1.427948, 27.343354], [4.280216, 1.427968, 35.235818], [4.280204, 1.427988, 43.128282], [1.427754, 4.280082, 27.343686], [1.427742, 4.280102, 35.23615], [1.42773, 4.280122, 43.128614], [4.280051, 4.280317, 27.343098], [4.280039, 4.280337, 35.235562], [4.280027, 4.280357, 43.128026], [5.707716, 5.707897, 21.420086], [5.707704, 5.707917, 29.31255], [5.707692, 5.707937, 37.205014], [5.70768, 5.707957, 45.097478], [2.854471, 2.854201, 29.312494], [2.854459, 2.854221, 37.204958], [2.854447, 2.854241, 45.097422], [-3e-06, 5.708005, 23.397288], [-1.5e-05, 5.708025, 31.289752], [-2.7e-05, 5.708045, 39.182216], [2.853997, 2.854005, 23.397288], [2.853985, 2.854025, 31.289752], [2.853973, 2.854045, 39.182216], [2.854, 2.854, -0.0], [-9e-06, 5.708015, 27.34352], [-2.1e-05, 5.708035, 35.235984], [-3.3e-05, 5.708055, 43.128448], [2.853991, 2.854015, 27.34352], [2.853979, 2.854035, 35.235984], [2.853967, 2.854055, 43.128448], [2.853949, 4.8e-05, 25.3782], [2.853937, 6.8e-05, 33.270664], [2.853925, 8.8e-05, 41.163128], [5.707954, 2.854067, 25.378215], [5.707942, 2.854087, 33.270679], [5.70793, 2.854107, 41.163143], [2.854045, 5.707961, 21.416377], [2.854033, 5.707981, 29.308841], [2.854021, 5.708001, 37.201305], [2.854009, 5.708021, 45.093769], [2.8e-05, 2.853963, 29.308825], [1.6e-05, 2.853983, 37.201289], [4e-06, 2.854003, 45.093753]]}, "structure_after_relaxing_A": {"symbols": ["O", "O", "O", "O", "O", "O", "O", "O", "O", "O", "O", "O", "O", "O", "O", "O", "O", "O", "O", "O", "O", "O", "O", "O", "O", "O", "O", "O", "O", "O", "O", "O", "O", "Ti", "Ti", "Ti", "Ti", "Ti", "Ti", "Ti", "Ti", "Ti", "Ti", "Ti", "Ba", "Ba", "Ba", "Sr", "Sr", "Sr", "Ba", "Ba", "Sr", "Sr", "Sr", "O", "O", "O", "O", "O", "O", "O", "O", "O", "O", "O", "O", "O", "O", "O", "O", "O", "O", "O", "O", "O", "O", "O", "O", "O", "O", "O", "O", "O", "O", "O", "O", "O", "O", "O", "O", "O", "O", "O", "Nb", "Nb", "Nb", "Sb", "Sb", "Sb", "Sb", "Sb", "Sb", "Sb", "Sb", "Sb", "Sb", "K", "K", "K", "K", "K", "K", "K", "K", "K", "K", "K", "K", "K"], "cell": [[5.708, 0.0, 0.0], [0.0, 5.708, 0.0], [-3.9e-05, 6.5e-05, 47.07468]], "positions": [[1.416316, 1.441473, 47.117194], [1.404314, 1.449688, 7.789286], [1.343159, 1.425506, 15.583179], [4.304088, 1.450051, 7.792349], [4.245664, 1.472309, 15.592396], [1.41655, 4.266815, 47.117194], [1.403912, 4.257949, 7.788867], [1.343275, 4.282619, 15.582995], [4.303686, 4.258312, 7.791929], [4.245942, 4.235527, 15.59233], [-0.009712, -1.8e-05, 1.928317], [0.002146, 3.8e-05, 9.73826], [0.004018, -0.000194, 17.532915], [2.795579, 2.853814, 1.948566], [2.851418, 2.854256, 9.73826], [2.843715, 2.853923, 17.545279], [1.347009, 1.421047, 3.903231], [1.404314, 1.449688, 11.687233], [1.435187, 1.491159, 19.486702], [4.250697, 1.4797, 3.898402], [4.304088, 1.450051, 11.684171], [4.377324, 1.427054, 19.466131], [1.347317, 4.287324, 3.903182], [1.403912, 4.257949, 11.687653], [1.435621, 4.216471, 19.486943], [4.25088, 4.228162, 3.898394], [4.303686, 4.258312, 11.684591], [4.377441, 4.280748, 19.466181], [5.684652, 5.708176, 5.850706], [5.705854, 5.707962, 13.633564], [2.817502, 2.854072, 5.838476], [2.856582, 2.853744, 13.633564], [2.922139, 2.853833, 21.448958], [0.022804, 0.000116, -0.058388], [0.0, 5.708, 7.790608], [0.120097, 5.707622, 15.58406], [2.854, 2.854, 7.790608], [2.984324, 2.853675, 15.592989], [0.136727, 5.708118, 3.875982], [0.0, 5.708, 11.685912], [-0.148129, 5.708396, 19.456976], [3.004422, 2.854052, 3.917748], [2.854, 2.854, 11.685912], [2.683042, 2.854134, 19.487375], [2.890038, 5.707994, 1.946907], [2.854005, 5.707992, 9.73826], [2.838209, 5.707868, 17.568082], [0.053646, 2.854173, 1.93689], [0.000681, 2.854436, 9.73826], [-0.012318, 2.854118, 17.530771], [2.882504, 5.708002, 5.855154], [2.853995, 5.708008, 13.633564], [5.769968, 2.854018, 5.862758], [5.707319, 2.853564, 13.633564], [5.632333, 2.854027, 21.323962], [1.410111, 1.453273, 23.357766], [1.426789, 1.426745, 31.289463], [1.426831, 1.426937, 39.180782], [4.305319, 1.448719, 23.376348], [4.281273, 1.42683, 31.289861], [4.281131, 1.426905, 39.181596], [4.294005, 1.451344, 0.062004], [1.410235, 4.254859, 23.357805], [1.426697, 4.281219, 31.289643], [1.426816, 4.281138, 39.180899], [4.305425, 4.259242, 23.376169], [4.281181, 4.281304, 31.290041], [4.281125, 4.281179, 39.181712], [4.294154, 4.256404, 0.062222], [0.01053, 1.4e-05, 25.384264], [0.000266, 0.000132, 33.266954], [0.001159, 0.000112, 41.162836], [2.851699, 2.853935, 25.367055], [2.853498, 2.853848, 33.26701], [2.852592, 2.853941, 41.151437], [1.43417, 1.429994, 27.344952], [1.427919, 1.427733, 35.236406], [1.429985, 1.428166, 43.126914], [4.279178, 1.42981, 27.339305], [4.280216, 1.427968, 35.235818], [4.278861, 1.428714, 43.123513], [1.434046, 4.277891, 27.344823], [1.427742, 4.280102, 35.23615], [1.42984, 4.279833, 43.126763], [4.279052, 4.278308, 27.339194], [4.280039, 4.280337, 35.235562], [4.27873, 4.279564, 43.12338], [5.717557, 5.708122, 21.4681], [5.707997, 5.707937, 29.308153], [5.707692, 5.707937, 37.205014], [5.7046, 5.708057, 45.110349], [2.857593, 2.854139, 29.315331], [2.854459, 2.854221, 37.204958], [2.856921, 2.854216, 45.076784], [-0.002492, 5.707997, 23.377259], [-1.5e-05, 5.708025, 31.289752], [0.000123, 5.708032, 39.187764], [2.850867, 2.853964, 23.398399], [2.853985, 2.854025, 31.289752], [2.853959, 2.854044, 39.178662], [2.86358, 2.854028, -0.042457], [0.003166, 5.708003, 27.342318], [-2.1e-05, 5.708035, 35.235984], [0.000154, 5.708072, 43.140674], [2.856324, 2.854005, 27.34818], [2.853979, 2.854035, 35.235984], [2.853924, 2.854063, 43.112611], [2.855845, -3.9e-05, 25.379912], [2.853937, 6.8e-05, 33.270664], [2.853908, 4e-05, 41.162616], [5.710869, 2.85398, 25.394911], [5.707942, 2.854087, 33.270679], [5.707833, 2.854038, 41.163243], [2.823445, 5.707935, 21.377741], [2.85567, 5.708017, 29.310803], [2.854021, 5.708001, 37.201305], [2.861152, 5.708099, 45.09457], [0.001297, 2.854026, 29.311119], [1.6e-05, 2.853983, 37.201289], [0.000219, 2.854128, 45.098418]]}}, "run_times": ["r²SCAN relaxation of a strained layer in the DFT code, 4 runs (20 atoms): 32 to 113 s each on 16 vCPUs (AMD EPYC, Intel Xeon).", "r²SCAN bands and permittivity of a strained layer in the DFT code, 2 runs (20 atoms): 69 to 105 s each on 16 vCPUs (AMD EPYC).", "r²SCAN, HSE06, dielectric-dependent hybrid and spin–orbit levels of a strained layer in the DFT code, 2 runs (20 atoms): 179 to 181 s each on 16 vCPUs (AMD EPYC, Intel Xeon).", "r²SCAN relaxation of the superlattice (120 atoms): 408 s on 16 vCPUs (Intel Xeon)."]}